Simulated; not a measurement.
{"formula": "C5H8CuO5", "space_group": "P2_1/c", "property": "orbital make-up of the electronic states", "method": {"name": "r²SCAN+rVV10, with Löwdin's projections of the states", "program": "our DFT code", "known_error": "In our tests on 61 crystals, our DFT code and VASP agreed within 0.05 eV on a centre and 1 point on a share nine times in ten, but another choice of orbitals often changes a share by 10 to 60% of itself, and typically moves a centre by 0.1 eV, or by 0.3 for an early metal's d and 0.7 for a metal's p."}, "notes": ["Our DFT code projects the states on free atoms' orbitals, made orthogonal by Löwdin's method, and our own script averages over energy, so counts and shares are approximate.", "A shell's centre is the mean energy of the middle 80% of its filled states, over all its element's atoms, and its marks are the means around their 10% and 90% points. Its count includes its share of the bonds, so a formally empty shell has one too.", "What a shell has below the lowest energy that is counted, as in the 2s bands of N, O and F, is left out, so its count can be short.", "Energies are from the valence-band top, and states are counted down to −12 eV. A shell may have gaps between its marks, so its centre is a mean and needn't be a level. Weight in a distant band can pull a mark far out, and the centre too.", "The shares of the highest filled and the lowest empty state are means over any states that are degenerate with them. Those within 0.3 eV can differ, since a flatter band nearby can outweigh that state.", "The rest of the states lies in shells that aren't named, such as most elements' outer s, or in no orbital, as between the atoms. Most metals' empty p shells aren't projected on, so their neighbours' counts and shares take in part of that weight.", "The remaining notes are on the crystal's structure and ground state.", "r²SCAN binds monovalent Cu in oxides too weakly against divalent Cu and the metal, by about 0.1 eV for each Cu atom in our test against measurement. So it makes Cu₂O unstable against CuO and Cu, though the real one is stable.", "Without a U, the gap in r²SCAN+rVV10 of a compound with moments on an open d shell can be several times too narrow.", "r²SCAN+rVV10 can choose the wrong magnetic order, or give one to a crystal that really has none."], "caution": "The crystal's structure or ground state is in some doubt; see the notes after the results.", "values": {"filled_shells": {"Cu 3d": {"electrons_per_atom": 9.2, "centre_eV": -1.83, "lower_mark_eV": -4.4, "upper_mark_eV": -0.4}, "H 1s": {"electrons_per_atom": 0.6, "centre_eV": -5.13, "lower_mark_eV": -9.8, "upper_mark_eV": -2.8}, "C 2p": {"electrons_per_atom": 2.5, "centre_eV": -5.03, "lower_mark_eV": -8.9, "upper_mark_eV": -2.5}, "O 2p": {"electrons_per_atom": 4.8, "centre_eV": -4.19, "lower_mark_eV": -8.3, "upper_mark_eV": -1.1}}, "shares_within_0.3_eV_of_the_valence_band_top_percent": {"Cu 3d": 46, "O 2p": 45, "C 2p": 4, "H 1s": 1, "the rest": 4}, "shares_within_0.3_eV_of_the_conduction_band_bottom_percent": {"Cu 3d": 64, "O 2p": 29, "C 2p": 2, "the rest": 5}, "shares_of_the_highest_filled_state_percent": {"Cu 3d": 55, "O 2p": 34, "C 2p": 6, "H 1s": 1, "the rest": 4}, "shares_of_the_lowest_empty_state_percent": {"Cu 3d": 66, "O 2p": 26, "C 2p": 2, "H 1s": 1, "the rest": 6}, "other_spins_edge_below_the_valence_band_top_eV": 0.06, "other_spins_edge_above_the_conduction_band_bottom_eV": 2.39, "top_and_bottom_have_opposite_spins": false}, "structure": {"cell": {"a": 8.591, "b": 8.476, "c": 9.25, "beta": 105.35}, "sites": [["Cu", "4e", 0.1683, 0.1326, 0.3745], ["H", "4e", 0.1467, 0.5802, 0.0712], ["H", "4e", 0.1856, 0.0952, 0.6392], ["H", "4e", 0.192, 0.6382, 0.395], ["H", "4e", 0.3265, 0.732, 0.0183], ["H", "4e", 0.4003, 0.5924, 0.4589], ["H", "4e", 0.4133, 0.5136, 0.8592], ["H", "4e", 0.444, 0.7013, 0.787], ["H", "4e", 0.4709, 0.0322, 0.7723], ["C", "4e", 0.1267, 0.6272, 0.6742], ["C", "4e", 0.2451, 0.1187, 0.0938], ["C", "4e", 0.2719, 0.5581, 0.6261], ["C", "4e", 0.2982, 0.6447, 0.4904], ["C", "4e", 0.4235, 0.5766, 0.759], ["O", "4e", 0.0725, 0.5553, 0.7709], ["O", "4e", 0.0681, 0.7445, 0.1182], ["O", "4e", 0.2031, 0.0199, 0.5645], ["O", "4e", 0.2104, 0.2071, 0.1916], ["O", "4e", 0.2628, 0.1703, 0.9718]], "relaxed_in": "r²SCAN+rVV10", "starting_structure": "a measured one from the Crystallography Open Database"}, "ground_state": {"method": "r²SCAN+rVV10", "program": "our DFT code", "energy_above_hull_meV_per_atom": 131, "magnetic_order": "ferromagnetic", "kind_of_order_is_decided_in_this_method": false}, "notes_on_the_results": {"notes": ["The remaining notes are on the crystal's structure and ground state.", "The magnetic order is undecided, since the lowest states are too close to rank with confidence."]}, "run_times": {"this_property": ["Our DFT code, r²SCAN+rVV10 single point with density of states (76 atoms, 3×3×3 k-mesh, 7×7×7 k-mesh for the density of states, spin-polarised): 6.4 min on 16 vCPUs (AMD EPYC)."]}}